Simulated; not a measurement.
{"formula": "K2In2GeO6", "space_group": "C2/m", "property": "Bader charges", "method": {"name": "r²SCAN, with Bader's analysis of the density", "program": "our DFT code", "known_error": "In our tests on over 100 crystals, our DFT code's and VASP's mean charges of an element differed by 0.01 e in the median, and by about 0.3 e at most, in perchlorates, where our DFT code's match a calculation with all the electrons."}, "notes": ["A Bader charge is not an oxidation state: in a salt it's usually smaller, and in an alloy it also counts how the atoms share the space.", "Our own script averages the atoms' charges, and gives any maximum of the density on a bond between two like atoms of a non-metal or metalloid to those atoms.", "The remaining notes are on the crystal's structure and ground state.", "The gap in r²SCAN is typically 20 to 30% too narrow, by our tests."], "values": {"mean_charges_e": {"K": 0.85, "In": 1.9, "Ge": 2.44, "O": -1.32}, "mean_basin_volumes_Å3": {"K": 18.7, "In": 12.1, "Ge": 6.5, "O": 14.7}}, "structure": {"cell": {"a": 5.472, "b": 9.385, "c": 6.501, "beta": 106.6}, "sites": [["K", "4g", 0, 0.1694, 0], ["In", "4h", 0, 0.3346, 0.5], ["Ge", "2c", 0, 0, 0.5], ["O", "4i", 0.238, 0, 0.3305], ["O", "8j", 0.207, 0.151, 0.6712]], "relaxed_in": "r²SCAN", "starting_structure": "a calculated one from the Alexandria database"}, "ground_state": {"method": "r²SCAN", "program": "our DFT code", "energy_above_hull_meV_per_atom": 65, "magnetic_order": "none"}, "notes_on_the_results": {"notes": ["The basins leave out 2% of the cell, where the density is under 0.001 electrons per bohr³."]}, "run_times": {"this_property": ["Our DFT code, r²SCAN single point with Bader charges (11 atoms, 245 k-points): 9 s on 4 vCPUs (AMD EPYC)."]}}